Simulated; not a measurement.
{"formula": "TaCo2Ru", "space_group": "P4/mmm", "property": "relaxed structure and formation energy", "method": {"name": "r²SCAN", "program": "dft", "known_error": "On magnetic metals in our tests, it missed measured formation enthalpies by 0.08 eV per atom and volumes by 2% on average. Its competing phases and elements may have used any of our builds. Put on one zero, their energies agreed within 0.13 meV per atom in nine of ten, but about one magnetic run in fifty ended in another state."}, "notes": ["A learned potential took the relaxation's first steps, and DFT finished it. No distortion of lower symmetry was looked for, except any that an order of spins or orbitals brings, so the crystal may be unstable against one.", "The values with spin–orbit coupling rest on a further run, with no atom moved and the spins started along c. All the others leave it out.", "The hull is built from a list of measured and predicted phases of these elements, in the same method. Most of those were relaxed by a learned potential and then loosely by DFT, which in a few left the potential's cell as it was.", "In our tests the cohesive energies of 22 transition metals missed by 0.4 eV per atom on average, and a compound carries its elements' errors in proportion.", "The states at the Fermi level are averaged over about 0.1 eV.", "The formation energy is relative to bcc Ta, ferromagnetic fcc Co (lower in r²SCAN than its usual form) and hcp Ru.", "Our list of phases has no other structure of this formula, so none was compared.", "r²SCAN puts the magnetic metals Cr, Fe and Co too low in energy beside many of their compounds, so one that has been made can seem unstable, most of all where that element is among its competing phases. In our tests, the formation energies of CoSb, Co₂P, Zr₂Co, HfCo₂, FeGe, FeSi and Cr₃Si lay about 0.1 to 0.2 eV per atom above measured ones, but those of Pt's alloys with Cr or Fe (CrPt₃, FePt, FePt₃ and Fe₃Pt) lay about as far below.", "r²SCAN can give a metal moments that are too large, or that the real one lacks, and can choose the wrong order."], "structure": {"cell": {"a": 3.773, "c": 3.68}, "sites": [["Ta", "1a", 0, 0, 0], ["Co", "2e", 0, 0.5, 0.5], ["Ru", "1c", 0.5, 0.5, 0]], "relaxed_in": "r²SCAN", "before_relaxation": {"source": "a calculated one from the Alexandria database", "space_group": "P4/mmm", "cell": {"a": 3.747, "c": 3.713}, "sites": [["Ta", "1a", 0, 0, 0], ["Co", "2e", 0, 0.5, 0.5], ["Ru", "1c", 0.5, 0.5, 0]]}}, "values": {"formation_energy_eV_per_atom": -0.154, "energy_above_hull_meV_per_atom": 61, "cohesive_energy_eV_per_atom": 6.08, "band_gap_eV": 0.0, "states_at_fermi_level_per_eV_per_atom": 0.55, "unenhanced_sommerfeld_coefficient_mJ_per_K2_per_mol_of_atoms": 1.3, "density_g_per_cm3": 12.68, "volume_Å3_per_atom": 13.1, "magnetic_order": "antiferromagnetic", "kind_of_order_is_decided_in_this_method": true, "net_moment_μB_per_formula_unit": 0.0, "formation_energy_with_spin_orbit_eV_per_atom": -0.157, "band_gap_with_spin_orbit_eV": 0.0, "states_at_fermi_level_with_spin_orbit_per_eV_per_atom": 0.56, "dimensions_of_bonding": 3, "is_polar": false, "nearest_neighbours_Å": {"Co–Ru": 2.64, "Ta–Co": 2.64}, "neighbours": {"Ta": "8 Co at 2.64 Å and 4 Ru at 2.67 Å [cuboctahedron]", "Co": "4 Ta at 2.64 Å, 4 Ru at 2.64 Å and 4 Co at 2.67 Å [cuboctahedron]", "Ru": "8 Co at 2.64 Å and 4 Ta at 2.67 Å [cuboctahedron]"}, "shortest_distances_of_other_pairs_Å": {"Ta–Ta": 3.68, "Ru–Ru": 3.68}, "lowest_mixture_of_other_formulas": [{"formula": "TaRu", "space_group": "P2/m", "share_of_atoms": 0.5, "formation_energy_eV_per_atom": -0.429, "structure_is_from": "our own calculations"}, {"formula": "Co", "share_of_atoms": 0.5}], "energy_above_that_mixture_meV_per_atom": 61}, "run_times": {"relaxation_and_ground_state": ["The learned potential PET-OMat, first guess at the structure, which DFT may not use (4 atoms): 8 s on 4 vCPUs (AMD EPYC).", "r²SCAN single point, 14 runs: from 7 s (4 atoms, 180 k-points, spin-polarised) to 43 s (16 atoms, 216 k-points, spin-polarised, light settings) on 4 vCPUs (AMD EPYC), summing to 4.5 min.", "r²SCAN single point, 3 runs (spin-polarised): from 13 s (16 atoms, 256 k-points, light settings) to 34 s (16 atoms, 972 k-points) on 16 vCPUs (AMD EPYC), summing to 68 s.", "r²SCAN relaxation (4 atoms, 686 k-points, spin-polarised, 11 steps): 22 s on 4 vCPUs (AMD EPYC).", "r²SCAN relaxation, 5 runs (spin-polarised): from 12 s (8 atoms, 384 k-points, 5 steps) to 57 s (16 atoms, 972 k-points, 6 steps) on 16 vCPUs (AMD EPYC), summing to 2.0 min.", "r²SCAN single point with band energies (8 atoms, 1,944 k-points, bands at 205 k-points, spin-polarised): 22 s on 16 vCPUs (AMD EPYC).", "r²SCAN single point with density of states (8 atoms, 216 k-points, 1,728-point k-mesh for the density of states, spin-polarised): 12 s on 16 vCPUs (AMD EPYC).", "r²SCAN+SOC single point with density of states (8 atoms, 216 k-points, 1,728-point k-mesh for the density of states): 22 s on 16 vCPUs (AMD EPYC).", "Together these used 86 vCPU-minutes."]}}